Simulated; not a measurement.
{"series": "Ions by the loss of NH2 from MCp(NH2)3, in the gas", "what_changes": "the central atom, M", "about": "These values are gathered from the members' own records, and the series may have further members that aren't given here. A pair of members is compared in the methods that have both. The methods disagree on it if two put it in opposite orders, each by more than any stated margin, and it's otherwise too close to tell if one is within that margin. Signs are counted likewise. A percentage is null where the mean size is within the margin. Agreement between methods doesn't show that they're right.", "quantities": [{"quantity": "the threshold at 0 K of dissociative attachment, with the electron on what is lost, in eV", "methods_and_checks": ["A threshold is the least energy that an electron has to bring for the parts at rest, with no barrier or resonance calculated, and a negative one means that the step gives out energy. Single points in PySCF, in a triple-zeta basis with diffuse functions (quadruple zeta for CCSD(T)), on ωB97X-D3(BJ) structures, with a shared spin–orbit shift and, unless the value is vertical, zero-point energy. A member may never have been made. Each ion has the lowest form that any start reached. Other isomers weren't searched for, and may lie lower. Thresholds of attachment aren't checked against measurements."], "members": [{"member": "e⁻ + TiCp(NH2)3 → TiCp(NH2)2 + NH2⁻", "ωB97M-V": 2.34, "PBE0-D3(BJ)": 2.51, "r²SCAN-D4": 2.71, "B2GP-PLYP-D3(BJ)": 2.67}, {"member": "e⁻ + ZrCp(NH2)3 → ZrCp(NH2)2 + NH2⁻", "ωB97M-V": 3.35, "PBE0-D3(BJ)": 3.35, "r²SCAN-D4": 3.32, "B2GP-PLYP-D3(BJ)": 3.41}, {"member": "e⁻ + HfCp(NH2)3 → HfCp(NH2)2 + NH2⁻", "ωB97M-V": 3.75, "PBE0-D3(BJ)": 3.69, "r²SCAN-D4": 3.65, "B2GP-PLYP-D3(BJ)": 3.75}], "agreement": {"margin": 0.05, "all methods": {"on_each_member's_sign": {"agree": 3, "disagree": 0}, "on_each_pair's_order": {"agree": 3, "disagree": 0}}, "PBE0-D3(BJ) against ωB97M-V": {"on_each_member's_sign": {"agree": 3, "disagree": 0}, "on_each_pair's_order": {"agree": 3, "disagree": 0}, "mean_difference": 0.0367, "mean_absolute_difference_as_percent_of_the_mean_size": 2.4, "mean_absolute_difference_in_changes_between_members_as_percent_of_their_mean_size": 16.3}, "r²SCAN-D4 against ωB97M-V": {"on_each_member's_sign": {"agree": 3, "disagree": 0}, "on_each_pair's_order": {"agree": 3, "disagree": 0}, "mean_difference": 0.08, "mean_absolute_difference_as_percent_of_the_mean_size": 5.3, "mean_absolute_difference_in_changes_between_members_as_percent_of_their_mean_size": 33.3}, "B2GP-PLYP-D3(BJ) against ωB97M-V": {"on_each_member's_sign": {"agree": 3, "disagree": 0}, "on_each_pair's_order": {"agree": 3, "disagree": 0}, "mean_difference": 0.13, "mean_absolute_difference_as_percent_of_the_mean_size": 4.1, "mean_absolute_difference_in_changes_between_members_as_percent_of_their_mean_size": 23.4}}}, {"quantity": "the threshold at 0 K of dissociative ionisation, in eV", "methods_and_checks": ["A threshold is the least energy that an electron has to bring for the parts at rest, with no barrier or resonance calculated, and a negative one means that the step gives out energy. Single points in PySCF, in a triple-zeta basis with diffuse functions (quadruple zeta for CCSD(T)), on ωB97X-D3(BJ) structures, with a shared spin–orbit shift and, unless the value is vertical, zero-point energy. A member may never have been made. Each ion has the lowest form that any start reached. Other isomers weren't searched for, and may lie lower. The check that follows covers only the members that are marked as within it. On 16 measured thresholds of dissociative ionisation (of halomethanes, three hydrides and three carbonyls), ωB97M-V is off by a mean of 0.25 eV (2.1%), which passes the limit of 3% that was set beforehand, as do its trends."], "members": [{"member": "e⁻ + TiCp(NH2)3 → TiCp(NH2)2⁺ + NH2 + 2 e⁻", "ωB97M-V": 9.37, "PBE0-D3(BJ)": 9.28, "r²SCAN-D4": 9.31, "B2GP-PLYP-D3(BJ)": 9.36}, {"member": "e⁻ + ZrCp(NH2)3 → ZrCp(NH2)2⁺ + NH2 + 2 e⁻", "ωB97M-V": 9.62, "PBE0-D3(BJ)": 9.46, "r²SCAN-D4": 9.46, "B2GP-PLYP-D3(BJ)": 9.62}, {"member": "e⁻ + HfCp(NH2)3 → HfCp(NH2)2⁺ + NH2 + 2 e⁻", "ωB97M-V": 9.89, "PBE0-D3(BJ)": 9.74, "r²SCAN-D4": 9.78, "B2GP-PLYP-D3(BJ)": 9.89}], "agreement": {"margin": 0.05, "all methods": {"on_each_member's_sign": {"agree": 3, "disagree": 0}, "on_each_pair's_order": {"agree": 3, "disagree": 0}}, "PBE0-D3(BJ) against ωB97M-V": {"on_each_member's_sign": {"agree": 3, "disagree": 0}, "on_each_pair's_order": {"agree": 3, "disagree": 0}, "mean_difference": -0.133, "mean_absolute_difference_as_percent_of_the_mean_size": 1.4, "mean_absolute_difference_in_changes_between_members_as_percent_of_their_mean_size": 13.5}, "r²SCAN-D4 against ωB97M-V": {"on_each_member's_sign": {"agree": 3, "disagree": 0}, "on_each_pair's_order": {"agree": 3, "disagree": 0}, "mean_difference": -0.11, "mean_absolute_difference_as_percent_of_the_mean_size": 1.1, "mean_absolute_difference_in_changes_between_members_as_percent_of_their_mean_size": 19.2}, "B2GP-PLYP-D3(BJ) against ωB97M-V": {"on_each_member's_sign": {"agree": 3, "disagree": 0}, "on_each_pair's_order": {"agree": 3, "disagree": 0}, "mean_difference": -0.00333, "mean_absolute_difference_as_percent_of_the_mean_size": 0.0, "mean_absolute_difference_in_changes_between_members_as_percent_of_their_mean_size": 1.9}}}]}